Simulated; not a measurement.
{"formula": "ThSi2", "space_group": "P6/mmm", "property": "relaxed structure and ground state", "method": {"name": "RPBE", "program": "dft", "in_general": "The crystal is relaxed with density functional theory in a plane-wave PAW code, using RPBE, a GGA functional, with spin. DFT starts from a learned potential's guess (PET-MAD or PET-OMat) where that lies near the starting structure, and from the starting structure too where the guess goes far. A few collinear magnetic orders are tried wherever a moment survives, and the relaxation keeps the starting symmetry unless such an order lowers it. All this is at 0 K, for perfectly ordered crystals, without zero-point energy, spin–orbit coupling, a Hubbard U or long-range dispersion forces.", "caveats": ["Real samples usually lack some of their Si. This is the ideal structure, with none missing."]}, "notes": ["Thorium has no stable isotope, so this crystal is radioactive."], "structure": {"cell": {"a": 4.152, "c": 4.18}, "sites": [["Th", "1a", 0, 0, 0], ["Si", "2d", "1/3", "2/3", 0.5]], "relaxed_in": "RPBE", "starting_structure": "a measured one from the Crystallography Open Database", "before_relaxation": {"space_group": "P6/mmm", "cell": {"a": 4.136, "c": 4.126}, "sites": [["Th", "1a", 0, 0, 0], ["Si", "2d", "1/3", "2/3", 0.5]]}}, "values": {"volume_Å3_per_atom": 20.8, "density_g_per_cm3": 7.67, "formation_energy_eV_per_atom": -0.599, "band_gap_eV": 0.0, "magnetic_order": "none"}, "measured": ["Measured at an unlisted temperature: a = 4.136 Å and c = 4.126 Å (Brown, Acta Crystallographica 14, 860, 1961; COD 2310354). The relaxed volume is 2.1% larger."], "notes_on_the_results": {"notes": ["Relaxed ThSi₂: space group P6/mmm, 3 atoms in the primitive cell, 20.80 Å³ per atom, 7.67 g/cm³", "Neighbours: Th has 12 Si at 3.18 Å. Si has 3 Si at 2.40 Å and 6 Th at 3.18 Å.", "Formation energy: −0.599 eV per atom, from fcc Th (space group Fm-3m) and Si (space group Fd-3m).", "Magnetism: no moments. No lower state came from starting with parallel or opposed spins.", "Band gap (RPBE): none, so it is a metal. The density of states at the Fermi level, averaged over about 0.1 eV, is 0.48 per eV per atom."]}, "run_times": {"this_calculation": ["RPBE single point, 11 runs: from 3 s (3 atoms, 810 k-points, light settings) to 6 s (6 atoms, 500 k-points, spin-polarised, light settings) on 4 vCPUs (Intel Xeon), summing to 49 s.", "RPBE relaxation, 2 runs (3 atoms): 6 s (9×9×9 k-mesh, 4 steps) and 12 s (16×16×16 k-mesh, 6 steps) on 4 vCPUs (Intel Xeon).", "RPBE single point with band energies (3 atoms, 10×10×10 k-mesh, bands at 278 k-points): 5 s on 4 vCPUs (Intel Xeon).", "Together these used 4.8 vCPU-minutes."]}}